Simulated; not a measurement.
{"formula": "Fe3Co4Si", "space_group": "I4/mmm", "property": "magnetic moments under pressure", "method": {"name": "r²SCAN, from cells of slightly less and more volume with the shape and atoms relaxed, at 0 K", "program": "dft", "known_error": "In our tests of r²SCAN on three strongly magnetic metals, the net moment's fall with pressure was within 12% of the measured one in two of them, but three times too small in YFe₂, and in 29 crystals whose d ln m/d ln V was 1 or more, another meta-GGA found no magnetic order in half, and typically differed by a factor of two in the rest."}, "notes": ["The remaining notes are on the crystal's structure and ground state.", "r²SCAN puts the magnetic metals Cr, Fe and Co too low in energy beside many of their compounds, so one that has been made can seem unstable, most of all where that element is among its competing phases.", "r²SCAN can give a metal moments that are too large, or that the real one lacks, and can choose the wrong order."], "values": {"log_moment_slope_with_log_volume": 0.37, "hydrostatic_bulk_modulus_GPa": 209}, "structure": {"cell": {"a": 3.995, "c": 11.263}, "sites": [["Fe", "2a", 0, 0, 0], ["Fe", "4e", 0, 0, 0.2525], ["Co", "8g", 0, 0.5, 0.1244], ["Si", "2b", 0, 0, 0.5]], "relaxed_in": "r²SCAN", "starting_structure": "a calculated one from the Alexandria database"}, "ground_state": {"method": "r²SCAN", "program": "dft", "energy_above_hull_meV_per_atom": 13, "magnetic_order": "ferromagnetic"}, "notes_on_the_results": {"notes": ["With 2% less and more volume (steps of 0.02 in ln V), and the shape and atoms relaxed, in the same magnetic order, the pressure changes by +4.37 and −3.98 GPa, which is a bulk modulus of 209 GPa. Each 1% of volume changes a by 0.34% and c by 0.33%.", "The integral of the spin density's size, which is 2.16 μB per atom, changes by −0.74% when squeezed and by +0.73% when stretched, so d ln m/d ln V is 0.37. The net moment changes by −0.076 and +0.072 μB per formula unit."]}, "run_times": {"this_property": ["r²SCAN relaxation in a fixed cell, 7 runs (8 atoms, 972 k-points, spin-polarised): from 12 s (1 step) to 18 s (3 steps) on 16 vCPUs (AMD EPYC), summing to 1.8 min."]}}